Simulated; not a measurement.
{"formula": "BiIn2MoO8", "space_group": "Cmmm", "property": "orbital make-up of the electronic states", "method": {"name": "r²SCAN, with Löwdin's projections of the states", "program": "our DFT code", "known_error": "In our tests on 61 crystals, our DFT code and VASP agreed within 0.05 eV on a centre and 1 point on a share nine times in ten, but another choice of orbitals often changes a share by 10 to 60% of itself, and typically moves a centre by 0.1 eV, or by 0.3 for an early metal's d and 0.7 for a metal's p."}, "notes": ["Our DFT code projects the states on free atoms' orbitals, made orthogonal by Löwdin's method, and our own script averages over energy, so counts and shares are approximate.", "A shell's centre is the mean energy of the middle 80% of its filled states, over all its element's atoms, and its marks are the means around their 10% and 90% points. Its count includes its share of the bonds, so a formally empty shell has one too.", "What a shell has below the lowest energy that is counted, as in the 2s bands of N, O and F, is left out, so its count can be short.", "Energies are from the Fermi level, and states are counted down to −12 eV, or −17 for Bi 6s and In 5s. A shell may have gaps between its marks, so its centre is a mean and needn't be a level. Weight in a distant band can pull a mark far out, and the centre too.", "Densities of states are of both spins, and are converged to about 5%, except beside narrow peaks and in dips. Those at the Fermi level are averaged over about 0.1 eV, so beside a steep edge they take in its tail.", "The rest of the states lies in shells that aren't named, such as most elements' outer s, or in no orbital, as between the atoms. Most metals' empty p shells aren't projected on, so their neighbours' counts and shares take in part of that weight.", "These states are calculated without spin–orbit coupling, which would split Bi 6p and In 5p."], "values": {"filled_shells": {"Bi 6s": {"electrons_per_atom": 1.4, "centre_eV": -8.94, "lower_mark_eV": -10.6, "upper_mark_eV": -1.2}, "Bi 6p": {"electrons_per_atom": 1.1, "centre_eV": -4.9, "lower_mark_eV": -6.4, "upper_mark_eV": -3.0}, "In 5s": {"electrons_per_atom": 0.5, "centre_eV": -5.98, "lower_mark_eV": -7.1, "upper_mark_eV": -3.6}, "In 5p": {"electrons_per_atom": 0.7, "centre_eV": -4.27, "lower_mark_eV": -6.3, "upper_mark_eV": -2.4}, "Mo 4d": {"electrons_per_atom": 3.3, "centre_eV": -5.05, "lower_mark_eV": -6.7, "upper_mark_eV": -2.3}, "O 2p": {"electrons_per_atom": 4.9, "centre_eV": -3.3, "lower_mark_eV": -6.0, "upper_mark_eV": -1.6}}, "states_at_the_fermi_level_per_eV_per_atom": 0.13, "mean_states_per_eV_per_atom_in_ranges_from_the_fermi_level": {"−1.5 to 0 eV": 0.17, "−0.3 to 0 eV": 0.099, "0 to 0.3 eV": 0.14, "0 to 1.5 eV": 0.082}, "shares_at_the_fermi_level_percent": {"O 2p": 55, "Mo 4d": 19, "Bi 6s": 18, "Bi 6p": 2, "In 5p": 1, "In 5s": 1, "the rest": 4}, "states_at_the_fermi_level_per_eV_per_atom_of_its_element": {"Bi 6s": 0.27, "Bi 6p": 0.024, "In 5s": 0.004, "In 5p": 0.009, "Mo 4d": 0.28, "O 2p": 0.1}}, "structure": {"cell": {"a": 6.781, "b": 6.953, "c": 6.581}, "sites": [["Bi", "2a", 0, 0, 0], ["In", "4l", 0, 0.5, 0.2589], ["Mo", "2d", 0, 0, 0.5], ["O", "4g", 0.312, 0, 0], ["O", "4h", 0.2844, 0, 0.5], ["O", "8n", 0, 0.1862, 0.2826]], "relaxed_in": "r²SCAN", "starting_structure": "a calculated one from the Alexandria database"}, "ground_state": {"method": "r²SCAN", "program": "our DFT code", "energy_above_hull_meV_per_atom": 104, "magnetic_order": "none"}, "notes_on_the_results": {"notes": ["Within 1.5 eV of the Fermi level the density of states, per eV and atom and averaged over about 0.1 eV, is highest (0.79) at the lower end of that range. Within 1.5 eV of the Fermi level it is lowest (0.018) at +1.05 eV."]}, "run_times": {"this_property": ["Our DFT code, r²SCAN single point with density of states (12 atoms, 384 k-points, 1,960-point k-mesh for the density of states): 28 s on 16 vCPUs (AMD EPYC)."]}}